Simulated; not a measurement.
{"property": "hyperfine couplings of a paramagnetic defect, as ESR and ENDOR would see them", "host": "rutile GeO₂", "formula": "GeO2", "defect": "Ga on a site of Ge", "symbol": "Ga_Ge", "charge": 0, "spin_S": "1/2", "method": "Every coupling is calculated by DFT, and not measured, in the plane-wave PAW program VASP 6.6.1 (a patched build), with the tensors as in Szász, Hornos, Marsman and Gali (Phys. Rev. B 88, 075202). Each is under its method's name: the screened hybrid HSE06; DD-PBE0, an unscreened hybrid with a share of 1/ε∞ = 0.249 of exact exchange (with ε∞ from r²SCAN in our DFT code); the meta-GGA r²SCAN; or the GGA PBEsol. With less exact exchange a trapped carrier tends to spread further. The cell has 144 sites, on r²SCAN's lattice from our DFT code, with the Γ point alone, a cutoff of 405 eV and the PAW files Ga_d_GW, Ge_d_GW and O. The starting structure and the spin came from an earlier search over sites, shapes and spins, in r²SCAN and HSE06 in our DFT code. HSE06 relaxed it at that spin, aiming at forces under 0.05 eV/Å. Each method was then made self-consistent at that one structure and spin, from HSE06's orbitals. The contact term includes VASP's perturbative term for the core's polarisation at O, which VASP finds with a GGA's potential in every method. It leaves out the frozen core's polarisation at Ga and Ge. The calculation is scalar-relativistic, with no spin–orbit coupling, and so has no g shift and no orbital term. It has no vibrations either. Nuclear spins, moments and abundances are from EasySpin's table, after Stone (IAEA INDC(NDS)-0658 and 0650).", "lab_check": "For nuclei other than transition-metal guests' own, the method passed its check against 73 measured couplings of 45 centres: HSE06's median error in a coupling's size was 7%, with 65 within 30%. DD-PBE0's was 7%, r²SCAN's 10% and PBEsol's 19%. HSE06's median error in 16 measured quadrupole couplings' sizes was 8%, and 58 of 71 centres had the point group of their source's model. Signs weren't checked, and many of the measured values were read from abstracts or from others' tables. Another 8 measured centres have no finished calculation.", "known_error": "In tests in HSE06 on a few centres, the largest coupling of the atom with the most spin changed by up to 7% in a cell twice as large (5 centres, in SiC, AlN, Si₃N₄ and HfO₂), by up to 3% with a higher cutoff and finer grids (9 centres), and by under 1% when relaxed further (10). In the first two of those tests, weaker couplings changed by up to 11% and 6%. All of those were at the Γ point. For five more centres in smaller cells of InGaZnO₄, In₂O₃ and ZnO, three of them at a mean-value point, the higher cutoff and finer grids changed none by over 4%. In narrower gaps the spin reaches further, and the errors are larger: for Se⁺ in Si, in PBEsol, 512 sites on a mesh changed the nearest Si's coupling by about 20%, and a weaker one by over a factor of two. Each PAW file was tested on a few small radicals or free ions, against all-electron X2C in PySCF in the same functional, with the coupling's operator by our own code. Each isotope below has VASP's error in a for the worst test with s-like spin, and for the worst with pure p or d spin, whose a comes from polarisation alone, where there was such a test. Those errors are percentages of the all-electron HSE06 value, and a positive one lies on the side away from zero. With p or d spin, much of r²SCAN's and PBEsol's difference from HSE06 in a is this error in the core's treatment, so b and the atoms' spins compare the functionals more fairly. The field gradients weren't tested in that way. Quadrupole couplings of B, Zn, Ga, Ge and In may be somewhat off. Searching 61 defects again, with three times the random moves, found a lower state at 7 of their 183 stable charges (4%).", "definitions": "Couplings are for H = S·A·I, with the state's whole spin S, and include the sign of the isotope's magnetic moment. The isotropic part a is the contact term. The axial part b is half of the dipolar principal value of largest size, so an axial tensor has a + 2b along its axis and a − b across it. At g = 2, 28.0 MHz splits a line by 1 mT. Vzz is the electric field gradient's principal value of largest size, and η is |Vxx − Vyy|/|Vzz|. In the methods other than HSE06, b and Vzz are from the principal values whose axes lie nearest to HSE06's. An atom's spin is the net spin, in electrons, of all the space that is nearer to it than to any other atom, so a vacancy's is shared among its neighbours. The parts by angular momentum are those within its PAW sphere, which misses much of a diffuse orbital and can take in some of a neighbour's. Places are in Å from the defect's middle. They and the axes are in the Cartesian frame of the primitive cell below. A small v is a vacancy.", "structure_in_HSE06": {"in_words": "One Ga lies on a 6-fold site of Ge, with 6 O at 1.88 to 2.06 Å.", "atoms_as_element_x_y_z_spin": ["Ga 0.00 0.00 0.00 -0.01", "O 0.82 -0.82 -1.47 0.00", "O 0.81 -0.80 1.55 0.00", "O -0.93 0.93 -1.43 0.00", "O -1.45 -1.30 0.07 0.02", "O 1.30 1.45 0.07 0.02", "O -0.95 0.95 1.56 0.81"]}, "spin_on_all_atoms_by_element": {"HSE06": {"Ga": -0.01, "Ge": -0.02, "O": 1.03}, "DD-PBE0": {"Ga": -0.01, "Ge": -0.02, "O": 1.03}, "r²SCAN": {"Ga": -0.01, "Ge": -0.04, "O": 1.04}, "PBEsol": {"Ga": 0.0, "Ge": -0.03, "O": 1.04}}, "isotopes": {"⁶⁹Ga": {"I": "3/2", "γ/2π_MHz/T": 10.248, "Q_barn": 0.171, "natural_abundance_percent": 60.108, "tests_on_radicals": {"with s-like spin": {"all_electron_a_in_HSE06_MHz": 1783, "VASP's_error_percent": {"HSE06": -1, "r²SCAN": -3, "PBEsol": 0}}, "with pure p spin": {"all_electron_a_in_HSE06_MHz": -310, "VASP's_error_percent": {"HSE06": 22, "r²SCAN": 31, "PBEsol": 5}}, "VASP's_error_in_b_in_HSE06_percent": -2}}, "¹⁷O": {"I": "5/2", "γ/2π_MHz/T": -5.774, "Q_barn": -0.0256, "natural_abundance_percent": 0.038, "tests_on_radicals": {"with s-like spin": {"all_electron_a_in_HSE06_MHz": -275, "VASP's_error_percent": {"HSE06": 3, "r²SCAN": 15, "PBEsol": 6}}, "with pure p spin": {"all_electron_a_in_HSE06_MHz": -58.8, "VASP's_error_percent": {"HSE06": 5, "r²SCAN": 69, "PBEsol": 19}}, "VASP's_error_in_b_in_HSE06_percent": 2}}, "⁷³Ge": {"I": "9/2", "γ/2π_MHz/T": -1.49, "Q_barn": -0.19, "natural_abundance_percent": 7.73, "tests_on_radicals": {"with s-like spin": {"all_electron_a_in_HSE06_MHz": -209, "VASP's_error_percent": {"HSE06": -3, "r²SCAN": -4, "PBEsol": 0}}, "with pure p spin": {"all_electron_a_in_HSE06_MHz": -60.2, "VASP's_error_percent": {"HSE06": -12, "r²SCAN": -18, "PBEsol": 1}}, "VASP's_error_in_b_in_HSE06_percent": -1}}}, "about_the_shells": "No symmetry was imposed on the runs. The approximate point group has those of the crystal's operations that keep the nearby atoms within 0.07 Å (0.2 Å in a flexible network, if its bonds match), and the main spins and their couplings within 15%, in HSE06 or on a mesh if one was run. Spins and tensors are averaged over it, since the supercell and its k-point often have less symmetry than the defect. Where they split like nuclei by more than that, the group found is too low. A shell is the nuclei of one element that lie about as far from the defect's middle and whose principal values match within about 5% of the largest, by symmetry or by chance. Its values are their mean, and its place, neighbours and axis are those of one of them. Only the defect's own atoms, those with the most spin and the most strongly coupled are given, and none that lies nearly as close to the defect's image in the next cell. The values are for one frozen structure, whose spin can be gathered on fewer atoms than ESR finds. A real centre that hops or tunnels between like distortions shows their average, and one on another of the host's sites may differ.", "approximate_point_group": "Cs", "shells": [{"nucleus": "⁶⁹Ga", "count": 1, "role": "the defect's own", "place_Å": "0.00 0.00 0.00", "from_the_nearest_atom_with_the_most_spin_Å": 2.06, "neighbours": "6 O at 1.88 to 2.06 Å", "spin_on_each_atom": {"HSE06": -0.006, "DD-PBE0": -0.006, "r²SCAN": -0.005, "PBEsol": -0.004}, "spin_in_its_sphere_in_HSE06": {"s": -0.002, "p": -0.005, "d": -0.001}, "isotropic_a_MHz": {"HSE06": -33.2, "DD-PBE0": -32.9, "r²SCAN": -34.3, "PBEsol": -28.7}, "axial_b_MHz": {"HSE06": -0.51, "DD-PBE0": -0.51, "r²SCAN": -0.57, "PBEsol": -0.32}, "principal_values_in_HSE06_MHz": [-34.2, -33.1, -32.2], "quadrupole_coupling_eQVzz/h_MHz": {"HSE06": -13.0, "DD-PBE0": -13.1, "r²SCAN": -12.1, "PBEsol": -12.2}, "η_in_HSE06": 0.76}, {"nucleus": "¹⁷O", "count": 1, "role": "the one with the most spin in HSE06", "place_Å": "-0.95 0.95 1.56", "neighbours": "2 Ge at 1.97 to 2.00 Å and 1 Ga at 2.06 Å", "spin_on_each_atom": {"HSE06": 0.805, "DD-PBE0": 0.809, "r²SCAN": 0.461, "PBEsol": 0.329}, "spin_in_its_sphere_in_HSE06": {"s": 0.013, "p": 0.657}, "isotropic_a_MHz": {"HSE06": -54.9, "DD-PBE0": -54.3, "r²SCAN": -54.4, "PBEsol": -14.0}, "core's_part_of_a_in_HSE06_MHz": 105, "axial_b_MHz": {"HSE06": -123, "DD-PBE0": -124, "r²SCAN": -70.7, "PBEsol": -48.8}, "principal_values_in_HSE06_MHz": [-301, 68.7, 67.3], "axis_of_b_in_HSE06": "0.71 0.71 0.00", "quadrupole_coupling_eQVzz/h_MHz": {"HSE06": -11.2, "DD-PBE0": -11.3, "r²SCAN": -3.02, "PBEsol": 0.28}, "η_in_HSE06": 0.4}, {"nucleus": "¹⁷O", "count": 2, "place_Å": "1.26 1.42 2.91", "from_the_nearest_atom_with_the_most_spin_Å": 2.64, "neighbours": "3 Ge at 1.89 to 1.90 Å", "spin_on_each_atom": {"HSE06": 0.03, "DD-PBE0": 0.029, "r²SCAN": 0.036, "PBEsol": 0.034}, "spin_in_its_sphere_in_HSE06": {"s": 0.001, "p": 0.027}, "isotropic_a_MHz": {"HSE06": -4.03, "DD-PBE0": -4.05, "r²SCAN": -4.24, "PBEsol": -1.57}, "core's_part_of_a_in_HSE06_MHz": 4.58, "axial_b_MHz": {"HSE06": -5.88, "DD-PBE0": -5.83, "r²SCAN": -6.58, "PBEsol": -5.82}, "principal_values_in_HSE06_MHz": [-15.8, 2.02, 1.68], "axis_of_b_in_HSE06": "0.91 -0.20 0.35", "quadrupole_coupling_eQVzz/h_MHz": {"HSE06": 7.63, "DD-PBE0": 7.62, "r²SCAN": 7.12, "PBEsol": 7.09}, "η_in_HSE06": 0.18}, {"nucleus": "¹⁷O", "count": 2, "place_Å": "-3.12 1.42 2.91", "from_the_nearest_atom_with_the_most_spin_Å": 2.6, "neighbours": "3 Ge at 1.87 to 1.93 Å", "spin_on_each_atom": {"HSE06": 0.024, "DD-PBE0": 0.024, "r²SCAN": 0.033, "PBEsol": 0.032}, "spin_in_its_sphere_in_HSE06": {"s": 0.001, "p": 0.023}, "isotropic_a_MHz": {"HSE06": -2.33, "DD-PBE0": -2.34, "r²SCAN": -3.5, "PBEsol": -1.28}, "core's_part_of_a_in_HSE06_MHz": 3.84, "axial_b_MHz": {"HSE06": -5.05, "DD-PBE0": -5.01, "r²SCAN": -6.12, "PBEsol": -5.51}, "principal_values_in_HSE06_MHz": [-12.4, 2.9, 2.53], "axis_of_b_in_HSE06": "0.80 -0.47 -0.38", "quadrupole_coupling_eQVzz/h_MHz": {"HSE06": 7.51, "DD-PBE0": 7.5, "r²SCAN": 7.18, "PBEsol": 7.21}, "η_in_HSE06": 0.05}, {"nucleus": "¹⁷O", "count": 2, "place_Å": "-1.45 -1.30 0.07", "from_the_nearest_atom_with_the_most_spin_Å": 2.75, "neighbours": "2 Ge at 1.84 to 1.86 Å and 1 Ga at 1.95 Å", "spin_on_each_atom": {"HSE06": 0.02, "DD-PBE0": 0.02, "r²SCAN": 0.03, "PBEsol": 0.029}, "spin_in_its_sphere_in_HSE06": {"s": 0.001, "p": 0.019}, "isotropic_a_MHz": {"HSE06": -2.75, "DD-PBE0": -2.74, "r²SCAN": -3.5, "PBEsol": -1.24}, "core's_part_of_a_in_HSE06_MHz": 3.11, "axial_b_MHz": {"HSE06": -4.03, "DD-PBE0": -3.99, "r²SCAN": -5.45, "PBEsol": -4.95}, "principal_values_in_HSE06_MHz": [-10.8, 1.39, 1.19], "axis_of_b_in_HSE06": "-0.15 0.93 0.32", "quadrupole_coupling_eQVzz/h_MHz": {"HSE06": 7.27, "DD-PBE0": 7.26, "r²SCAN": 6.74, "PBEsol": 6.73}, "η_in_HSE06": 0.25}, {"nucleus": "¹⁷O", "count": 2, "place_Å": "-3.11 1.41 0.07", "from_the_nearest_atom_with_the_most_spin_Å": 2.66, "neighbours": "3 Ge at 1.86 to 1.92 Å", "spin_on_each_atom": {"HSE06": 0.018, "DD-PBE0": 0.018, "r²SCAN": 0.027, "PBEsol": 0.027}, "spin_in_its_sphere_in_HSE06": {"p": 0.017}, "isotropic_a_MHz": {"HSE06": -1.54, "DD-PBE0": -1.54, "r²SCAN": -2.84, "PBEsol": -1.08}, "core's_part_of_a_in_HSE06_MHz": 2.92, "axial_b_MHz": {"HSE06": -3.95, "DD-PBE0": -3.92, "r²SCAN": -5.11, "PBEsol": -4.68}, "principal_values_in_HSE06_MHz": [-9.45, 2.58, 2.25], "axis_of_b_in_HSE06": "0.79 -0.47 0.39", "quadrupole_coupling_eQVzz/h_MHz": {"HSE06": 7.58, "DD-PBE0": 7.58, "r²SCAN": 7.22, "PBEsol": 7.24}, "η_in_HSE06": 0.1}, {"nucleus": "⁷³Ge", "count": 1, "place_Å": "0.00 0.00 2.98", "from_the_nearest_atom_with_the_most_spin_Å": 1.97, "neighbours": "6 O at 1.83 to 1.97 Å", "spin_on_each_atom": {"HSE06": -0.008, "DD-PBE0": -0.008, "r²SCAN": -0.007, "PBEsol": -0.005}, "spin_in_its_sphere_in_HSE06": {"s": -0.003, "p": -0.007, "d": -0.002}, "isotropic_a_MHz": {"HSE06": 6.97, "DD-PBE0": 6.87, "r²SCAN": 7.16, "PBEsol": 5.89}, "axial_b_MHz": {"HSE06": 0.26, "DD-PBE0": 0.25, "r²SCAN": 0.21, "PBEsol": 0.12}, "principal_values_in_HSE06_MHz": [7.48, 6.91, 6.51], "axis_of_b_in_HSE06": "0.57 -0.57 0.59", "quadrupole_coupling_eQVzz/h_MHz": {"HSE06": 23.1, "DD-PBE0": 23.1, "r²SCAN": 18.5, "PBEsol": 17.1}, "η_in_HSE06": 0.06}, {"nucleus": "⁷³Ge", "count": 1, "place_Å": "-2.37 2.37 1.49", "from_the_nearest_atom_with_the_most_spin_Å": 2.0, "neighbours": "6 O at 1.83 to 2.00 Å", "spin_on_each_atom": {"HSE06": -0.008, "DD-PBE0": -0.008, "r²SCAN": -0.007, "PBEsol": -0.005}, "spin_in_its_sphere_in_HSE06": {"s": -0.002, "p": -0.006, "d": -0.002}, "isotropic_a_MHz": {"HSE06": 5.91, "DD-PBE0": 5.82, "r²SCAN": 5.99, "PBEsol": 4.97}, "axial_b_MHz": {"HSE06": 0.18, "DD-PBE0": 0.18, "r²SCAN": 0.17, "PBEsol": 0.09}, "principal_values_in_HSE06_MHz": [6.27, 5.82, 5.64], "axis_of_b_in_HSE06": "0.71 -0.71 0.04", "quadrupole_coupling_eQVzz/h_MHz": {"HSE06": 18.7, "DD-PBE0": 18.7, "r²SCAN": 14.5, "PBEsol": 13.2}, "η_in_HSE06": 1.0}], "agreement_between_methods": {"about": "Each is against HSE06. The overlap is 1 − Σ|s − s′|/Σ(|s| + |s′|) over all atoms, and is 1 where their spins are the same. The counts and the mean are over the shells above that have a principal value of 5 MHz or more in HSE06, and the mean is of the changes' sizes, in the principal value whose axis lies nearest to that of HSE06's largest. DD-PBE0 has nearly HSE06's share of exact exchange in this host, so their agreement is little test.", "DD-PBE0": {"overlap_of_the_atoms'_spins": 1.0, "shells_with_the_same_sign_of_a": "8 of 8", "same_strongest_shell": true, "mean_change_in_the_largest_principal_value_percent": 1}, "r²SCAN": {"overlap_of_the_atoms'_spins": 0.66, "shells_with_the_same_sign_of_a": "8 of 8", "same_strongest_shell": true, "mean_change_in_the_largest_principal_value_percent": 19}, "PBEsol": {"overlap_of_the_atoms'_spins": 0.54, "shells_with_the_same_sign_of_a": "8 of 8", "same_strongest_shell": true, "mean_change_in_the_largest_principal_value_percent": 18}}, "host_crystal": {"space_group": "P4_2/mnm", "primitive_cell_Å": ["0.0000 0.0000 2.8701", "4.4116 0.0000 0.0000", "0.0000 4.4116 0.0000"], "supercell_matrix": [[3, 0, 2], [-3, 2, 0], [-3, 0, 2]], "nearest_image_Å": 12.3}, "run_times": ["a rough start in PBEsol or PBEsol+U, an HSE06 relaxation, and the couplings in HSE06 and then in the three other methods, in VASP (144 atoms): 7,027 s on 16 vCPUs (AMD EPYC)."]}